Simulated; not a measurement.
{"formula": "La8Ru2Rh3", "space_group": "C2/m", "property": "Bader charges", "method": {"name": "r²SCAN, with Bader's analysis of the density", "program": "our DFT code", "known_error": "In our tests on over 100 crystals, our DFT code's and VASP's mean charges of an element differed by 0.01 e in the median, and by about 0.3 e at most, in perchlorates, where our DFT code's match a calculation with all the electrons."}, "notes": ["Sites are numbered by element in the order of the structure's list, and are given only where an element's atoms differ by 0.05 e or more.", "A Bader charge is not an oxidation state: in a salt it's usually smaller, and in an alloy it also counts how the atoms share the space.", "Our own script averages the atoms' charges, and gives any maximum of the density on a bond between two like atoms of a non-metal or metalloid to those atoms.", "Electrons between the atoms, as in an electride, count as an atom's unless the density has a maximum there."], "values": {"mean_charges_e": {"La": 1.04, "Ru": -1.75, "Rh": -1.62}, "charges_of_unlike_sites_e": {"La1": 1.04, "La2": 0.98, "La3": 1.07, "Rh1": -1.57, "Rh2": -1.64}, "mean_basin_volumes_Å3": {"La": 29.5, "Ru": 32.2, "Rh": 30.1}}, "structure": {"cell": {"a": 14.463, "b": 8.345, "c": 6.924, "beta": 110.69}, "sites": [["La", "4i", 0.1235, 0, 0.7465], ["La", "4i", 0.3743, 0, 0.2805], ["La", "8j", 0.1279, 0.2447, 0.2593], ["Ru", "4i", 0.2629, 0, 0.5701], ["Rh", "2a", 0, 0, 0], ["Rh", "4h", 0, 0.2577, 0.5]], "relaxed_in": "r²SCAN", "starting_structure": "a calculated one from the Alexandria database"}, "ground_state": {"method": "r²SCAN", "program": "our DFT code", "energy_above_hull_meV_per_atom": 52, "magnetic_order": "none"}, "run_times": {"this_property": ["Our DFT code, r²SCAN single point with Bader charges (13 atoms, 216 k-points): 22 s on 16 vCPUs (AMD EPYC)."]}}